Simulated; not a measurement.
{"formula": "K2Hg7", "space_group": "P-3m1", "property": "optical response and colour of a metal", "method": {"name": "r²SCAN", "program": "dft", "known_error": "In our tests on 21 metals, its reflectance near 633 nm missed the measured one by 4 percentage points in the median, but by 19 to 28 in copper, TiN and AuAl₂, and in an earlier test by 38 in VN."}, "notes": ["The spectrum is that of independent particles, without local fields or spin–orbit coupling. The free electrons' damping isn't calculated, but taken as 0.1 eV. The transitions between bands are smeared by 0.1 eV, and their lifetimes, which would smooth peaks and dips, are left out.", "A reflectance is a flat surface's at normal incidence, and the colour is that of its mirror reflection in daylight. They and ε are means over polarisations. The film is free-standing and has that mean ε, and the sunlight is AM1.5G. The sphere is far smaller than the wavelength, and a value for a range is a mean over photon energy. The dip is the lowest clear local minimum from 390 to 750 nm, and its place is only rough.", "The lowest plasmon is taken as the first energy at which ε₁ rises through zero with an ε₂ under 2, or under 5 if that zero is sharp. The strongest peak of energy loss can lie far higher."], "values": {"unscreened_plasma_energy_of_free_electrons_eV": 3.96, "least_unscreened_plasma_energy_over_polarisations_eV": 3.71, "polarisation_of_plasmon_and_onset": "none, as they are those of the mean ε", "lowest_plasmon_eV": 6.53, "interband_onset_eV": null, "reflectance_percent": {"450 nm": 48, "550 nm": 43, "633 nm": 40, "650 nm": 39}, "permittivity_at_633_nm": {"ε1": 2.9, "ε2": 11}, "dip_in_reflectance": {"wavelength_nm": 670, "reflectance_percent": 38}, "interband_ε2": {"0.5 eV": 49, "0.75 eV": 25, "1 eV": 17, "1.25 eV": 18, "1.5 eV": 11, "2 eV": 12, "3 eV": 15, "5 eV": 2.2}, "colour_CIELAB": {"L*": 72, "a*": 0, "b*": -6, "C*": 6}, "sunlight_absorbed_by_an_opaque_piece_percent": 45, "daylight_through_a_10_nm_film_percent": 35, "width_of_hyperbolic_range_eV": 0.0, "absorption_of_a_small_sphere_in_water_um2_per_um3": {"400 to 700 nm": 18, "700 to 1350 nm": 10}, "mean_interband_ε2_from_800_to_2500_nm": 21}, "structure": {"cell": {"a": 6.967, "c": 6.304}, "sites": [["K", "2d", "1/3", "2/3", 0.1628], ["Hg", "1a", 0, 0, 0], ["Hg", "6i", 0.1822, 0.8178, 0.6693]], "relaxed_in": "r²SCAN", "starting_structure": "a calculated one from the Materials Project"}, "ground_state": {"method": "r²SCAN", "program": "dft", "energy_above_hull_meV_per_atom": 0, "magnetic_order": "none"}, "notes_on_the_results": {"notes": ["The free electrons' plasma energy is 3.96 eV (4.1 across c and 3.7 along c). The mean ε₁ first rises through zero at 1.77 eV, but with an ε₂ of 8.8 that is too damped to count as a plasmon. The lowest zero that is sharp, or has little loss, is the plasmon at 6.53 eV. By axis, the lowest plasmons are: 6.50 eV (a zero at 1.78 eV is too damped) across c and 6.64 eV (a zero at 0.91 eV is too damped) along c.", "Up to 8 eV, the mean ε₂ of the transitions between bands has a local peak of 15 at 2.9 eV. It is already over 1 at 0.3 eV, the lowest energy that is looked at, so no onset is given. A clear window, in which it stays under 1 just above the plasmon, is looked for only where the plasmon lies under 5 eV.", "Between 0.5 and 5 eV, a small sphere of it in water absorbs with its most prominent peak at 4.94 eV, where its cross-section for each volume is 192 μm² per μm³ and ε is −2.7 + 2.2i for the polarisation that absorbs most. The sphere's plasmon needs ε₁ near −3.5 and a small ε₂.", "From 0.91 eV to 1.21 eV, ε₁ is negative for one polarisation and positive for another, and that is the widest of several such stretches. But to count as hyperbolic it has to be larger in size than ε₂ in both, and no such range is 0.05 eV wide. Within that stretch it comes nearest at 1.04 eV, where ε is −17 + 18i across c and 7.7 + 18i along c."]}, "run_times": {"this_property": ["r²SCAN single point with independent-particle optics (9 atoms, 336 k-points, 72 empty bands): 34 min on 4 vCPUs (AMD EPYC)."]}}